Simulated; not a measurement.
{"formula": "Ga2SiSe", "space_group": "I-42d", "property": "surface energy and band edges", "of": {"face": "(1 0 1)", "terminations": ["Se, with Ga at 0.64 Å beneath it as cut", "Ga, with Si at 0.50 Å beneath it as cut"]}, "method": {"name": "r²SCAN on a slab", "program": "dft"}, "notes": ["The cut breaks 8.2 Ga–Se (2.56 Å) and 2.7 Ga–Si (2.38 Å) bonds per nm², for the two new faces together.", "The slab's two sides differ, so its energy and stress are their means, and any pair of numbers is in the order of the terminations.", "The slab is bare and stoichiometric. A learned potential (PET-OMat) chose its cut.", "The remaining notes are on the crystal's structure and ground state.", "The gap in r²SCAN is typically 20 to 30% too narrow, by our tests."], "caution": "Some of these results are doubtful; see the notes after them.", "structure": {"cell": {"a": 5.679, "c": 11.481}, "sites": [["Ga", "8d", 0.2233, 0.25, 0.125], ["Si", "4a", 0, 0, 0], ["Se", "4b", 0, 0, 0.5]], "relaxed_in": "r²SCAN", "starting_structure": "a calculated one from the Alexandria database", "slab": {"atoms": 32, "thickness_A": 20.4, "surface_cell": {"a": 5.68, "b": 7.01, "gamma": 113.9}}}, "values": {"mean_surface_energy_J_per_m2": null, "ionisation_energy_eV": null, "electron_affinity_eV": null}, "ground_state": {"method": "r²SCAN", "program": "dft", "energy_above_hull_meV_per_atom": 37, "magnetic_order": "none"}, "notes_on_the_results": {"notes": ["As cut, the slab has an electric field inside, from a polar cut or from charge that passes between its sides, and it wasn't relaxed. Another termination of this face needn't have one. Such a field tilts a slab's levels, and makes its energy depend on its thickness. So its figures are unreliable, and none is given as a value."], "on_the_method": {"known_error": "None applies, since it gives no value."}}, "run_times": {"this_property": ["The learned potential PET-OMat, first guess at the structure, which DFT may not use (8 atoms): 8 s on 4 vCPUs (Intel Xeon).", "The learned potential PET-OMat, screening and relaxations of candidate slabs, 3 runs (at most 128 atoms): from 78 s (1 face) to 4.7 min (13 faces) on 16 vCPUs (AMD EPYC), summing to 7.4 min.", "r²SCAN relaxation in a fixed cell (24 atoms, 9 k-points, cell with vacuum, 6 steps): 54 s on 4 vCPUs (Intel Xeon 6975P-C).", "r²SCAN single point, 3 runs: from 8 s (8 atoms, 54 k-points) to 87 s (8 atoms, 1,040 k-points) on 4 vCPUs (AMD EPYC), summing to 2.2 min.", "r²SCAN relaxation in a fixed cell, 5 runs (cell with vacuum): from 16 s (24 atoms, 9 k-points, 6 steps) to 53 s (64 atoms, 6 k-points, 5 steps) on 16 vCPUs (AMD EPYC), summing to 2.8 min.", "r²SCAN single point, 9 runs: from 17 s (40 atoms, 9 k-points, cell with vacuum) to 2.7 min (64 atoms, 50 k-points, cell with vacuum) on 16 vCPUs (AMD EPYC), summing to 7.8 min.", "r²SCAN single point, 8 runs: from 10 s (8 atoms, 60 k-points) to 38 s (24 atoms, 16 k-points, cell with vacuum) on 4 vCPUs (AMD EPYC), summing to 2.8 min.", "r²SCAN single point with band energies, 3 runs (cell with vacuum): from 45 s (32 atoms, 16 k-points, bands at 28 k-points) to 1.8 min (64 atoms, 8 k-points, bands at 18 k-points) on 16 vCPUs (AMD EPYC), summing to 3.3 min.", "r²SCAN single point with band energies (8 atoms, 75 k-points, bands at 1 k-point): 7 s on 4 vCPUs (AMD EPYC).", "HSE06 single point with band energies (8 atoms, 75 k-points, bands at 2 k-points): 19 s on 16 vCPUs (AMD EPYC).", "HSE06 single point, 3 runs (cell with vacuum): from 29 s (24 atoms, 4 k-points) to 93 s (48 atoms, 3 k-points) on 16 vCPUs (AMD EPYC), summing to 2.8 min.", "Together these used 6.9 vCPU-hours.", "These runs were for 5 cuts of its faces together."]}}